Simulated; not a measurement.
{"property": "adsorption energy", "adsorbate": "MeSH", "adsorbate_name": "methanethiol", "adsorbate_formula": "CH4S", "surface": "Ir(111), with a quarter layer of O in fcc hollows (2×2)", "series": ["Adsorption of H2S and the thiols, RSH, on Ir(111), with a quarter layer of O in fcc hollows (2×2), changing the group R", "Adsorption of MeSH on metals with adsorbed O, changing the metal, with its usual cover of O"], "definition": "The energy of the slab with one adsorbate, less those of the relaxed clean slab and the free adsorbate, so that a negative one means binding. It has no zero-point, thermal or spin–orbit term.", "method": "Plane-wave PAW DFT, with a dipole correction and Gaussian smearing of 0.2 eV, extrapolated to none. r²SCAN+rVV10 relaxed the slabs at a cutoff of 570 eV with a shifted 2×2 mesh, and their energies are single points with a shifted 3×3 mesh. rev-vdW-DF2, vdW-DF2 and RPBE each relaxed the lowest structure and its references again, with no search of its own (so a looser form may be lower in it) and with the slab scaled to its own lattice, at 510 eV (570 for vdW-DF2). The free adsorbate is in a box, at Γ with 0.01 eV of smearing. The DFT code's cutoffs are the middle of a smooth edge, and its single points have its search for lower electronic states. The slab's runs have no spin.", "slab": "The slab was cut from the bulk crystal, with 4 atomic layers. The lowest 2 are held at the bulk's places. Its cell has 64 Ir and 4 O, and one adsorbate on one side, which is 0.98 per nm².", "search": "The learned potential PET-MAD with D3 and another learned potential proposed poses from 208 starts and 48 further moves. DFT took a few steps in 10 trials, and went on to relax 4. The search was for the whole molecule, and didn't look for its reactions, whose products may lie much lower. Starts were put in contact, so a barrier may lie between the gas and a structure here.", "known_errors": "This sort of face wasn't checked against measurements. On others r²SCAN+rVV10 mostly bound small adsorbates too strongly, with mean errors of 23% for atoms, radicals and CO on bare metals, 31% for other molecules there and 41% on bare conducting compounds. Against the RPA on its own structures, on Cu, Ru, Mo and TiN, r²SCAN+rVV10 bound molecules more strongly by 0.42 eV on average (44%, in 38 cases), and atoms and radicals by 0.45 eV (12%, in 17). rev-vdW-DF2 did so by 21% and 13%. In 70 random cases, two searches that were at least as thorough as this one differed by over 0.05 eV in five (by up to 1.2 eV, or about 50%), and in a sixth only one of them found a minimum with the molecule whole. So a lower structure is missed in a few per cent or more. In 25 cases, 1.3 to 2 times the area moved the energy by 0.02 eV on average (1%), and 0.19 at most. On ten metallic faces two more held layers moved CO's and O's energies by 0.06 eV on average (2%), and by 0.13 at most. ", "adsorption_energy_eV": {"r²SCAN+rVV10": -1.81, "rev-vdW-DF2": -1.6, "vdW-DF2": -1.11, "RPBE": -0.77}, "agreement": "The 4 functionals agree on the sign. They span 1.04 eV, or 57% of r²SCAN+rVV10's value.", "log10_of_the_desorption_rate_per_s": {"about": "Only an estimate, which takes the binding energy for the barrier. Its prefactor of 1e15 per second is assumed, and could be off by two or three powers of ten. Each 0.1 eV of error in the energy is about another, and r²SCAN+rVV10 mostly binds too strongly, so the true rate is probably higher, and may lie outside the range. A reaction may come first.", "150 °C": {"r²SCAN+rVV10": -7, "range_over_the_functionals": [-7, 6]}, "300 °C": {"r²SCAN+rVV10": -1, "range_over_the_functionals": [-1, 8]}}, "in_r²SCAN+rVV10": {"geometry": {"about": "A bond here is a distance within 0.4 Å of the sum of two covalent radii, or 0.3 Å with H.", "binding": "Its S is bonded to 1 Ir of the surface.", "bonds_to_the_surface": {"adsorbate S (which had bonds to 1 C and 1 H) to surface Ir": {"ang": [2.32], "bond_index_ICOBI": [0.51]}}, "height_of_its_lowest_S_over_the_outermost_O_ang": 1.16, "its_most_changed_bonds_free_and_adsorbed_ang": {"S–H": [[1.342, 1.352]], "C–H": [[1.087, 1.09], [1.088, 1.088], [1.088, 1.088]], "S–C": [[1.813, 1.815]]}, "angles_free_and_adsorbed_deg": {"at its bonded S": [[97.0], [95.8]]}, "largest_move_in_the_slab_but_for_H_ang": {"Ir": 0.14}, "shortest_distance_to_its_periodic_images_ang": 7.8}, "parts_of_the_energy_eV": {"straining_the_slab": 0.14, "straining_the_adsorbate": 0.02, "joining_the_two_in_those_shapes": -1.97}, "rVV10's_term_within_the_whole_eV": -0.37, "bader_charges_e": {"net_on_the_adsorbate's_atoms": 0.29, "at_its_closest_bonds_before_and_after": {"adsorbate S (which had bonds to 1 C and 1 H)": [0.02, 0.16], "surface Ir": [-0.06, 0.01]}}, "dipole_of_the_free_adsorbate_debye": 1.59, "work_function_clean_and_covered_eV": [5.76, 4.76], "d_band_centre_of_the_clean_site_from_the_fermi_level_eV": {"Ir": -2.27}, "vibrations": {"about": "Harmonic and unscaled. The slab is fixed but for atoms bonded to the adsorbate (unless 6.5 or more times as heavy as their partner), so some modes are partly the slab's. The zero-point change is with all of it fixed. The adsorbed list has only modes with over 12% of their kinetic energy on the adsorbate. Modes against the surface are rough, and those under 100 cm⁻¹ aren't listed.", "free_per_cm": [3139, 3135, 3045, 2685, 1483, 1469, 1348, 1098, 976, 801, 710, 241], "adsorbed_per_cm": [3155, 3139, 3035, 2580, 1451, 1444, 1326, 1076, 966, 808, 688, 621, 288, 223, 213, 107], "change_of_zero_point_energy_on_adsorption_eV": 0.07}, "structure": {"about": "In Å, from the slab's nearest atom, with z along the outward normal.", "cell_ang": [[10.844, 0.0, 0.0], [-5.422, 9.391, 0.0], [0.0, 0.0, 29.0]], "adsorbate": ["C 1.19 -0.83 3.15", "S -0.15 0.07 2.31", "H 1.10 -0.62 4.21", "H 1.02 -1.89 2.96", "H 2.16 -0.52 2.75", "H 0.32 1.30 2.59"], "nearest_atoms_of_the_slab": ["Ir 0.00 0.00 0.00", "O -0.02 -3.14 1.15", "O 2.70 1.57 1.16", "Ir 2.72 -0.06 -0.08", "Ir 1.30 2.39 -0.08", "Ir 1.40 -2.33 -0.08", "O -2.72 1.57 1.14", "Ir -1.31 2.40 -0.07", "Ir -2.74 -0.07 -0.07", "Ir -1.43 -2.33 -0.07", "Ir 4.01 -2.32 -0.06"]}}, "as_the_other_functionals_relaxed_it": {"rev-vdW-DF2": {"lattice_longer_by_percent": 0.6, "bond_from_its_S_to_Ir_ang": 2.34}, "vdW-DF2": {"lattice_longer_by_percent": 4.0, "bond_from_its_S_to_Ir_ang": 2.45}, "RPBE": {"lattice_longer_by_percent": 1.4, "bond_from_its_S_to_Ir_ang": 2.37}}, "orbital_levels_from_the_vacuum_eV": {"about": "An empty level within 1.2 eV of the vacuum is left out.", "r²SCAN+rVV10": {"free_adsorbate": {"highest_filled": -5.79}}}, "runs_below": "They are those on the slab with its adsorbate, and any that ran out of memory. The references' had like inputs, and are left out with their warnings. The first steps were stopped after six on purpose, which the DFT code can call a failure.", "run_times": ["relaxations with a learned potential, and not DFT (74 atoms): 30 s on one shared H100.", "search for poses with the learned potential PET-MAD-S 1.6.0 and D3 (74 atoms): 880 s on 16 vCPUs (AMD EPYC).", "r²SCAN+rVV10 first steps from several poses in the DFT code, 3 runs (74 atoms): 682 to 1,301 s each on 8 vCPUs (AMD EPYC, Intel Xeon).", "r²SCAN+rVV10 relaxation, 3 runs (74 atoms): 284 to 589 s each on 8 vCPUs (AMD EPYC).", "r²SCAN+rVV10 forces at displaced structures, for vibrations, in the DFT code (74 atoms): 5,757 s on 8 vCPUs (Intel Xeon).", "r²SCAN+rVV10 single point (74 atoms): 2,492 s on 8 vCPUs (Intel Xeon).", "rev-vdW-DF2 relaxation (74 atoms): 323 s on 8 vCPUs (AMD EPYC).", "rev-vdW-DF2 single point (74 atoms): 120 s on 8 vCPUs (AMD EPYC).", "vdW-DF2 relaxation (74 atoms): 653 s on 8 vCPUs (Intel Xeon).", "vdW-DF2 single point (74 atoms): 215 s on 16 vCPUs (Intel Xeon).", "RPBE relaxation (74 atoms): 278 s on 8 vCPUs (Intel Xeon).", "RPBE single point (74 atoms): 107 s on 8 vCPUs (AMD EPYC)."]}